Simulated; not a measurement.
{"formula": "Cs4Mg3H10", "space_group": "Cmce", "property": "point defect", "of": {"defect": "interstitial Li"}, "method": {"name": "r²SCAN supercell at one k-point, searched from several starting structures in PBEsol, corrected for its size, and set against HSE06's band edges", "program": "VASP 6.6.1, with our DFT code for the band edges and the permittivity, and pydefect 0.10.1 for the correction"}, "notes": ["Charges from +1 to −1 were calculated, in a supercell of 102 atoms whose images lie 11.9 Å apart. There, at one mean-value k-point, away from Γ, VASP relaxed eight defect structures with PBEsol, and then, with r²SCAN, the best at each charge that the defect held. A relaxation stops, often at its first step in the second functional, once it is predicted to gain under 4 meV more in the first or 8 meV in the second, and that gain is counted. One that runs out of steps may have up to 50 meV left. The size correction (after Kumagai and Oba) uses a static permittivity of 7.1 to 9.8 by axis.", "Only its likeliest places were calculated, so a lower one may have been missed. Only the nearest neighbours are listed, so longer bonds may be left out. HSE06 often makes so wide a gap too narrow, by a few tenths of an eV or, in the widest, by over 2 eV, so levels may lie further from one edge or both than is given, and one just inside the true gap may be missed. The edges' error also passes into the formation energies of charged states, and of those with a shallow or localised carrier.", "The remaining notes are on the crystal's structure and ground state.", "The measured crystal that matches it was made under high pressure, and may be only metastable at normal pressure.", "The gap in r²SCAN is typically 20 to 30% too narrow, by our tests."], "caution": "Some of these results are doubtful; see the notes after them.", "structure": {"cell": {"a": 6.236, "b": 14.729, "c": 13.708}, "sites": [["Cs", "8f", 0, 0.0464, 0.3609], ["Cs", "8f", 0, 0.2459, 0.1056], ["Mg", "4a", 0, 0, 0], ["Mg", "8f", 0, 0.1168, 0.8441], ["H", "8e", 0.25, 0.3918, 0.25], ["H", "8f", 0, 0.0235, 0.1416], ["H", "8f", 0, 0.2553, 0.3535], ["H", "16g", 0.2056, 0.0945, 0.9603]], "relaxed_in": "r²SCAN", "starting_structure": "a measured one, of the deuterated compound, from the Crystallography Open Database"}, "values": {"host_band_gap_eV": 4.27, "stable_charges": [1, 0], "further_charges_may_be_stable": true, "transition_levels": [{"charges": "+1/0", "above_valence_band_eV": null, "below_conduction_band_eV": null}], "formation_energy_with_fermi_level_at_valence_band_top_eV": {"+1": -1.91, "0": null}, "formation_energy_with_fermi_level_in_mid_gap_eV": 0.23, "growth_for_these_energies": {"chemical_potentials_from_elements_at_0_K_eV": {"Li": -0.35}, "in_equilibrium_with": ["elemental Cs", "elemental Mg", "solid LiH from the Materials Project"]}, "unpaired_electrons": {"+1": 0, "0": 1}}, "ground_state": {"method": "r²SCAN", "program": "our DFT code", "energy_above_hull_meV_per_atom": 0, "magnetic_order": "none"}, "notes_on_the_results": {"notes": ["Aligned by the mean electrostatic potential, HSE06's valence-band top lies 0.42 eV below r²SCAN's, and its conduction-band bottom 0.11 eV above r²SCAN's, whose gap is 3.75 eV with the supercell's settings. Unless it is said below, a deep level stays put while those edges move, so its depth changes by that edge's shift.", "It isn't known whether the defect can turn negative.", "At a charge of +1, it has 3 H at 1.75 to 1.80 Å. At a charge of 0 the defect has the localised electron. 29% of its orbital is on one Li, with 45% in all on four Cs nearby. The Li's 3 bonds to H, of 1.75 to 1.80 Å, lengthen by between 0.09 and 0.21 Å. The Li moves 0.20 Å relative to those neighbours.", "By these energies the crystal can't form from H₂ at 1000 K and 1 bar (−0.71 eV for H), so the growth that needs the least of that gas is taken, whether or not it is the best. From its element at 0 K, whatever else that would form, it costs 0.35 eV less.", "The following capture's numbers are only for information, and aren't settled, since the energy of one of its two charges isn't. At a charge of 0 the defect can capture a hole from the valence-band top, which frees 3.33 eV. The atoms then move, by 3.1 amu^½ Å in mass-weighted distance, and give 0.65 eV to phonons, so the emission peaks at 2.68 eV. Of that relaxation, 0.27 eV is the correction for the cell's size, mostly for the ions' polarisation beyond it. The motion and its forces are only those within the cell. By the forces that set off that motion, the phonons' mean energy is 94 meV, and so the Huang–Rhys factor is 6.9. That makes the band 0.58 eV wide at half its height in the cold, and 0.60 eV at 300 K. The two states' parabolas cross 2.8 eV up, which is the classical barrier to capture without light. Any error in HSE06's gap passes into these energies.", "At a charge of 0 the electron is loosely trapped. In our tests such ones came out up to 1.1 eV deeper than in HSE06, so that charge's energy and levels aren't settled.", "These numbers aren't settled, and are only for information. With the Fermi level at the valence-band top, the formation energy came out at 1.43 eV at a charge of 0. A localised carrier's energy is from an orbital of the distorted cell without it, and moves with its band edge from r²SCAN to HSE06. Counted from the valence-band top, the runs put the level (+1/0) at 3.33 eV.", "With the Fermi level less than 1.91 eV above the valence-band top its energy is below zero, so it would form until it had pushed the Fermi level back."], "on_the_method": {"known_error": "This sort of defect wasn't checked systematically, but donors' levels deeper than 0.1 eV were 0.4 eV from measured ones on average, and anion vacancies' 0.6 eV; formation energies were 0.5 eV off for Schottky and Frenkel pairs, nearly all in halides, and a like calculation of neutral oxygen vacancies was 0.8 eV off."}}, "run_times": {"this_property": ["Our DFT code, r²SCAN single point (34 atoms, 16 k-points): 19 s on 4 vCPUs (Intel Xeon).", "Our DFT code, HSE06 single point with band energies (34 atoms, 12 k-points, bands at 2 k-points): 2.5 min on 16 vCPUs (AMD EPYC).", "Our DFT code, r²SCAN single point with band energies (34 atoms, 40 k-points, bands at 4 k-points): 7 s on 16 vCPUs (AMD EPYC).", "Our DFT code, r²SCAN DFPT Γ-point phonons, permittivity and Born charges with their ground state (34 atoms, 16 k-points, further k-points of its own for the field's response): 74 s on 16 vCPUs (AMD EPYC).", "pydefect, finite-size charge corrections, 13 runs: 2 to 5 s each on 4 vCPUs, summing to 34 s.", "Its runs, timed or not, include those on the perfect crystal, and any on an element, but not those behind its hull of competing phases."]}}